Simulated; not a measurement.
{"material": "amorphous Si₄₃C₃₆H₂₁ at 2.448 g/cm³", "nominal_atomic_percent": {"C": 36.0, "H": 21.0, "Si": 43.0}, "how_its_cells_were_made": "Learned potentials (NEPs) cooled 6 melts of about 114 atoms (starting temperature 3400 to 3800 K) at 31 to 130 K/ps, at the stated density. Of several coolings of each, the amorphous one of lowest energy was annealed by the learned potential PET-MAD. The amorphous ones were 6 from the NEP fitted to PBEsol. VASP, in r²SCAN+rVV10 without spin, then relaxed each glass's atoms at 0 K. Springs hindered gas molecules from forming while it was hot. The density is an input. So fast a quench leaves far more dangling bonds than a real film has, and the composition may really crystallise or unmix.", "cell": "Number 2 of 6. One cell's values scatter about the glass's.", "atoms_in_the_cell": {"C": 41, "H": 24, "Si": 49}, "structure": {"method": "A learned potential's quench, last relaxed in r²SCAN+rVV10 by our DFT code.", "cubic_cell_side_angstrom": 10.869, "positions_angstrom": {"C": [[5.85, 4.26, 7.23], [4.71, 7.99, 1.18], [7.6, 3.14, 9.38], [8.05, 1.85, 6.54], [7.88, 7.86, 1.12], [1.22, 0.25, 0.85], [3.91, 5.09, 1.72], [1.24, 4.5, 2.77], [6.61, 3.54, 4.6], [9.14, 3.74, 3.76], [9.96, 6.78, 3.19], [5.0, 3.85, 10.03], [3.01, 10.26, 3.21], [8.05, 0.98, 3.38], [0.38, 1.58, 3.45], [2.66, 9.3, 6.09], [8.4, 9.38, 6.95], [10.79, 0.4, 6.18], [5.08, 1.49, 8.09], [1.52, 6.53, 4.77], [5.88, 10.84, 1.83], [3.82, 4.35, 4.79], [0.69, 3.61, 5.68], [10.07, 2.96, 0.81], [2.7, 6.04, 9.94], [1.95, 7.71, 1.79], [0.46, 5.81, 7.91], [5.19, 0.62, 4.43], [2.8, 1.47, 5.66], [6.9, 6.78, 5.74], [7.44, 8.81, 3.92], [8.75, 4.63, 6.81], [3.22, 1.95, 2.05], [2.88, 3.77, 7.78], [3.97, 6.61, 6.95], [4.25, 7.43, 4.05], [2.08, 3.21, 10.77], [6.91, 3.39, 1.53], [6.37, 5.95, 2.99], [10.68, 3.01, 8.56], [10.3, 9.51, 2.67]], "H": [[1.12, 6.56, 7.44], [6.56, 7.52, 8.22], [6.15, 5.78, 0.41], [10.84, 8.81, 0.06], [9.44, 5.85, 2.93], [5.9, 1.27, 10.73], [2.32, 1.21, 8.38], [9.24, 0.46, 8.46], [1.47, 9.73, 8.57], [0.04, 7.01, 10.41], [0.15, 8.59, 6.85], [5.47, 8.91, 6.74], [4.55, 10.17, 10.35], [8.55, 10.14, 10.61], [7.99, 1.13, 0.59], [6.88, 5.89, 9.32], [3.61, 0.93, 10.23], [3.79, 10.28, 8.49], [10.77, 9.2, 3.62], [5.28, 0.42, 8.03], [9.82, 0.64, 10.21], [0.11, 1.95, 8.53], [8.58, 5.08, 0.18], [4.81, 7.51, 9.32]], "Si": [[3.28, 6.72, 0.77], [3.48, 8.48, 2.67], [6.7, 10.56, 3.61], [3.5, 7.17, 8.68], [7.12, 1.45, 1.74], [2.58, 1.44, 0.28], [7.35, 4.32, 3.13], [0.74, 9.26, 1.25], [6.19, 7.38, 4.14], [0.84, 9.79, 6.33], [3.48, 10.75, 5.03], [0.31, 3.65, 10.32], [4.84, 2.56, 4.94], [1.89, 4.61, 4.59], [6.1, 2.37, 6.81], [8.15, 8.28, 5.57], [10.63, 3.27, 2.67], [3.02, 7.48, 5.49], [0.78, 5.9, 9.77], [5.86, 2.22, 9.61], [3.26, 1.91, 7.45], [1.0, 4.02, 7.46], [4.5, 5.57, 3.46], [2.61, 3.73, 1.7], [6.39, 4.54, 8.95], [10.33, 1.06, 0.66], [8.06, 2.35, 4.66], [7.69, 8.93, 10.56], [4.38, 0.62, 2.71], [8.89, 8.24, 2.59], [1.82, 0.75, 2.57], [9.91, 4.43, 5.32], [5.43, 4.37, 0.85], [8.83, 3.08, 7.9], [9.8, 0.45, 2.82], [3.21, 4.18, 9.61], [0.98, 6.47, 2.88], [8.33, 3.6, 0.23], [10.48, 6.7, 5.04], [0.93, 1.74, 5.31], [8.37, 8.23, 8.32], [7.05, 4.88, 6.01], [9.58, 6.23, 7.3], [5.68, 7.44, 6.95], [9.06, 0.27, 6.99], [2.81, 9.3, 8.02], [6.35, 7.02, 1.47], [5.52, 9.57, 0.43], [4.1, 4.74, 6.68]]}}, "density": {"method": "It's an input.", "g_per_cm3": 2.45}, "pressure": {"method": "The static pressure at that density, in r²SCAN+rVV10 by our DFT code.", "known_error": "It was within 1.5 GPa of VASP's in 19 films. It depends on the quench, and isn't a prediction of a deposited film's stress.", "gpa": -5.1}, "thermal_conductivity": {"method": "Calculated by the harmonic theory of Allen and Feldman, in r²SCAN+rVV10 without spin, by our plane-wave PAW DFT code. That relaxed the cell's atoms again at its volume, to 0.003 eV/Å, and found its force constants by perturbation theory, at 500 eV and the k-point (¼, ¼, ¼). They were interpolated to 4×4×4 wavevectors, with the long-ranged forces of the Born charges. A mode's diffusivity sums its couplings to the others by the heat flux, and we gave that sum's delta function a Gaussian's standard deviation of 1.7 meV, which is four spacings of the lower half of the modes. The modes have Bose–Einstein statistics, and the structure is frozen at every temperature. Anharmonicity, the long free paths of sound waves, any electrons' heat and a film's interfaces are left out.", "known_error": "It failed its check, and can read far too low. For 17 films of silicon nitride, silicon and carbon at room temperature, it gave a median 0.7 of the measured value, and 0.4 to 1.0 for eight in ten. It told them apart no better than one constant does. Hydrogenated silicon came out at a third of the measured value, and a bulk diamond-like carbon at under a tenth. Three carbon films read 0.8 to 1.5 at room temperature, and 0.4 to 0.9 at 100 K.", "cautions": ["Some of these results are doubtful; see the notes after them."], "at_300_k_w_per_m_k": 1.01, "along_x_y_and_z_at_300_k_w_per_m_k": [1.14, 0.96, 0.922], "by_temperature_w_per_m_k": {"100 K": 0.413, "150 K": 0.64, "200 K": 0.804, "250 K": 0.923, "300 K": 1.01, "400 K": 1.12, "500 K": 1.18, "600 K": 1.22}, "notes_on_the_results": {"cautions": ["In this cell, halving or doubling the Gaussian changes the value at 100 K by 19%."]}}, "dielectric_response": {"method": "Perturbation theory in r²SCAN+rVV10 by our DFT code, on a shifted 2×2×2 mesh, with the ions' part from the harmonic modes at Γ. One soft mode can dominate that part in a cell.", "known_error": "These weren't checked against measurements, and defect levels in a quenched cell's gap can inflate them. In 16 cells the electronic constant was a median 7% above that of a method in VASP, and the static one 11%.", "electronic_dielectric_constant": 6.98, "static_dielectric_constant": 10.9, "mean_born_charges_e": {"C": -2.53, "H": -0.46, "Si": 2.34}}, "run_times": ["r²SCAN+rVV10 relaxation, perturbation theory with a field and Allen–Feldman sums in our DFT code (114 atoms): 642 s on 16 vCPUs (AMD EPYC)."]}